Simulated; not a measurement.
{"formula": "TlBa2CuO5", "space_group": "P4/mmm", "property": "a calculation that gave no result", "of": {"calculation": "the spins' linear response", "settings": {"transition": "Curie", "functional": "r2SCAN"}}, "method": {"name": "the spins' linear response, for the crystal as relaxed in r²SCAN", "program": "dft"}, "notes": ["The remaining notes are on the crystal's structure and ground state.", "r²SCAN binds monovalent Cu in oxides too weakly against divalent Cu and the metal, by about 0.1 eV for each Cu atom in our test against measurement. So it makes Cu₂O unstable against CuO and Cu, though the real one is stable.", "Without a U, r²SCAN can turn an insulating oxide or halide with moments into a metal.", "r²SCAN can give a metal moments that are too large, or that the real one lacks, and can choose the wrong order."], "caution": "The crystal's structure or ground state is in some doubt; see the notes after the results.", "structure": {"cell": {"a": 3.776, "c": 9.682}, "sites": [["Tl", "1a", 0, 0, 0], ["Ba", "2h", 0.5, 0.5, 0.2817], ["Cu", "1b", 0, 0, 0.5], ["O", "1c", 0.5, 0.5, 0], ["O", "2e", 0, 0.5, 0.5], ["O", "2g", 0, 0, 0.2116]], "relaxed_in": "r²SCAN", "starting_structure": "a calculated one from the Materials Project"}, "ground_state": {"method": "r²SCAN", "program": "dft", "energy_above_hull_meV_per_atom": 67, "magnetic_order": "ferromagnetic", "kind_of_order_is_decided_in_this_method": false}, "notes_on_the_results": {"notes": ["The calculation in r²SCAN gave no ordering temperature. The response couldn't be completed, as happens where a moment dies on the finer mesh or the state is unstable, so there are no values.", "The remaining notes are on the crystal's structure and ground state.", "The magnetic order is undecided, since the lowest states are too close to rank with confidence."]}, "run_times": {"this_calculation": ["r²SCAN single point (9 atoms, 100 k-points, spin-polarised, light settings): 10 s on 4 vCPUs (AMD EPYC).", "r²SCAN single point with exchange couplings, stopped by an error (9 atoms, 845 k-points, spin-polarised): 3.1 min on 16 vCPUs (AMD EPYC).", "Together these used 50 vCPU-minutes."]}}